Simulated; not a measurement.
{"formula": "Ba3CdGe2O8", "space_group": "P-3m1", "property": "refractive index and optical absorption", "method": {"name": "r²SCAN by independent particles, moved to HSE06's gap, without excitons, local fields, phonons or spin–orbit coupling", "program": "dft", "known_error": "In our tests on 54 crystals with direct gaps over 1.2 eV, it missed the refractive index measured below the gap by 3% on average, while Abbe numbers were about a quarter too high, and absorption near the edge was often only half the measured."}, "notes": ["The remaining notes are on the crystal's structure and ground state.", "The gap in r²SCAN is typically 20 to 30% too narrow, by our tests."], "values": {"refractive_index_at_long_wavelengths": 1.85, "electronic_permittivity": 3.43, "refractive_index_at_589_nm": 1.88, "refractive_index_at_589_nm_by_polarisation": {"across c": 1.86, "along c": 1.93}, "birefringence_at_long_wavelengths": 0.064, "birefringence_at_589_nm": 0.068, "abbe_number": 42, "onset_of_direct_absorption_at_1_per_μm_eV": 5.07, "onset_above_band_gap_eV": 0.21, "onset_of_direct_absorption_at_10_per_μm_eV": 5.78, "direct_absorption_at_589_nm_per_μm": 0, "efficiency_of_an_ideal_solar_cell_0.5_μm_thick_by_direct_absorption_percent": 0.0}, "structure": {"cell": {"a": 5.855, "c": 7.494}, "sites": [["Ba", "1a", 0, 0, 0], ["Ba", "2d", "1/3", "2/3", 0.3413], ["Cd", "1b", 0, 0, 0.5], ["Ge", "2d", "1/3", "2/3", 0.786], ["O", "2d", "1/3", "2/3", 0.0154], ["O", "6i", 0.1728, 0.8272, 0.6936]], "relaxed_in": "r²SCAN", "starting_structure": "a calculated one from the Materials Project"}, "ground_state": {"method": "r²SCAN", "program": "dft", "energy_above_hull_meV_per_atom": 10, "magnetic_order": "none"}, "notes_on_the_results": {"notes": ["Every transition is moved up by 1.01 eV, which makes the least direct gap 5.04 eV, as in HSE06. The band gap in HSE06 is 4.85 eV, and without phonons nothing is absorbed between the two.", "The transition across r²SCAN's least direct gap, at Γ, is allowed: its Kane energy 2|p|²/m is 1.72 eV, as a mean over polarisations (2.6 across c and 0.00 along c). That is summed over the 2 transitions within about 0.03 eV of the lowest. Another strong transition lies only 0.14 eV higher, and isn't counted.", "Some polarisation reaches 1 per μm at 5.05 eV, and at 5.41 eV all of them do, a spread of 0.36 eV. By axis, it is first reached at 5.05 eV across c and 5.41 eV along c.", "Up to 12 eV, the mean ε₂, smoothed by 0.1 eV, has peaks of 5.1 at 7.8 eV and 3.1 at 10.1 eV.", "The onsets share the error of HSE06's gap. In our tests on crystals other than halides to which it gave 4 to 6 eV, HSE06 missed 14 measured band gaps by 0.4 eV on average, nearly always too narrow, and 28 edges of absorption by as much, either way."]}, "run_times": {"this_property": ["HSE06 single point with band energies (14 atoms, 36 k-points, bands at 4 k-points): 11 s on 16 vCPUs (AMD EPYC).", "r²SCAN single point with independent-particle optics (14 atoms, 100 k-points, 125 bands, k·p interpolation between the k-points): 66 s on 4 vCPUs (Intel Xeon).", "r²SCAN single point with independent-particle optics (14 atoms, 100 k-points, 1 k-point for the optics, 41 empty bands): 26 s on 4 vCPUs (Intel Xeon).", "Together these used 9.1 vCPU-minutes."]}}